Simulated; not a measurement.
{"case": "As in place of Si at the interface of C49-TiSi₂(131) on Si(111)", "method": "The results below are calculated by density functional theory, and not measured. Each follows the name of its functional. The learned potential PET-MAD relaxed 312 starting structures. From its lowest and displacements of the best, r²SCAN in our DFT code (PAW, 500 eV, Gaussian smearing of 0.1 eV) relaxed 25 to 0.02 eV/Å on a shifted 3×2 k-mesh, and gave the listed sites' values on 6×4. The slab has a dipole correction. Its two ends are held, at the distance that PET-MAD's relaxation or else the clean cell gave, unless r²SCAN's stress across it was over 0.3 GPa and so reset that. HSE06, also in our DFT code, ran on the whole cell at r²SCAN's structures. Its value is its difference from r²SCAN on 3×2, added to r²SCAN's. Taking that on 2×2 instead moves the energies and shifts that are given by up to 0.01 eV. For 5 of HSE06's sites our DFT code warned that a state with a gap or unpaired electrons might lie lower, which wasn't pursued. Band edges are the bulk crystal's in the same functional, placed in the cell by the potential at its atoms. For the lower density, only each region's lowest site, and any undistorted rival of a distorted one, were relaxed again by r²SCAN in a wider cell, with spin where they had it and values on 3×3. The meshes leave a change of under about 0.03 eV between the densities unresolved. A site has spin only where a moment is given. Nothing has spin–orbit coupling.", "check_against_measurements": "This method failed its check against measurements: r²SCAN missed 14 segregation and partition energies at silicides and germanides by 0.46 eV (root mean square), against 0.28 eV for guessing zero, though nearly all of those rest on one study each and about half weren't at equilibrium. Its shifts at the lowest site missed 22 measured changes in the effective barrier, mostly at unknown densities of dopant, by 0.26 eV, against 0.29 eV for guessing no change, and had the right sign for only 11 of the 15 that were 0.1 eV or more. No measurement tested the segregation energy from the semiconductor's interior, which site is lowest, the barriers themselves, or any value in HSE06 or at the lower density.", "numerical_checks": "In 24 cases at contacts, r²SCAN single points in VASP came within 0.08 eV of our DFT code's for one segregation energy each and any shift, and a finer k-mesh moved those by up to 0.04 eV. A longer search found no lower site for that energy but for a form of Se in Si that only a dense sheet can take. A slab thinner by a fifth moved four dopants' energies at one contact by up to 0.07 eV from the semiconductor's interior and 0.13 eV from the metal's.", "limits": "This is one ordered interface at 0 K, with one dopant atom in each cell. It has no steps, dislocations, vacancies, clusters or second phases, which can dominate a real sample, and nothing tests whether so much of the dopant would dissolve.", "interface": "Calculated figures here are r²SCAN's, unless another method is named. C49-TiSi₂ (space group Cmcm, with a = 3.53, b = 13.52 and c = 3.57 Å before straining) is laid with its (131) face on Si(111), and its [1 −1 2] direction along the semiconductor's [1 0 −1]. The semiconductor has r²SCAN's own lattice, and the contact is strained to fit it, by −1.8% along that direction and +1.1% across it, with a shear strain of 1.5%. This orientation was picked because it fits a small cell, and needn't be the one in which a real film grows. The Si ends in a plane of 6 Si. The next plane has 8 Si and 4 Ti, and the one over it 8 Si and 4 Ti. The bonds from the semiconductor to the contact, up to 1.2 times the sum of the covalent radii, are 4 Si–Ti of 2.55 to 3.00 Å and 4 Si–Si of 2.40 to 2.53 Å. The slab has 29 Å of the semiconductor under 16 Å of the contact. The contact's far face is held on the strained crystal's sites, and is bare. Hydrogen closes every bond of the semiconductor's far face. The learned potential PET-MAD searched over where each crystal ends and how the two lie, with single atoms of Ti and Si added or removed, and r²SCAN relaxed 10 of its lowest structures. The lowest of those was taken. Short anneals with that potential then found no lower arrangement of the same atoms. The search may have missed a lower structure, and kept only abrupt ones, so any mixing or further reaction of the two crystals is left out. The structure wasn't compared with a measured one.", "definitions": "The segregation energy is that of the cell with As on the lowest site found at the interface, less that with it on the lowest found in one side's interior, both in place of Si. It is negative where the dopant prefers the interface, which reaches from about 4.7 Å under the boundary to 4.5 Å over it. The boundary is the height at which Si, below, meets C49-TiSi₂. The energies in sites count from that lowest site at the interface. Every cell is neutral and has one dopant, so in an interior too the dopants form a sheet. Its carriers can pass to the other side, 1 to 2 nm away, so that reference isn't a bulk crystal's at a set Fermi level. The shift is the doped cell's barrier for electrons less the clean cell's, from the electrostatic potential at the deep atoms of each side, so that it includes any band bending in the first 1 to 2 nm. The barrier for holes changes by as much the other way. A barrier lies between the Fermi level and a band edge of bulk Si, and is negative where the Fermi level is in that band. As was also tried in place of Ti or as an interstitial, with DFT only where the potential put that near the lowest. Sites that replace different atoms are compared at the chemical potentials that the crystals Si and TiSi₂ set.", "warnings": ["Some of these results are doubtful; see the notes after them."], "dopant_density_in_1e14_per_cm2": 1.3, "segregation_energy_eV": {"from the interior of Si": {"r2SCAN": -1.2, "HSE06": -1.25}, "from the interior of C49-TiSi₂": {"r2SCAN": -1.28, "HSE06": -1.28}}, "electron_barrier_shift_eV": {"r2SCAN": -0.17, "HSE06": -0.23}, "lowest_site_at_the_interface": {"relaxed_in": "r2SCAN", "place": "the first atomic layer of Si", "sort": "in place of Si", "height_over_the_boundary_A": -1.3, "neighbours": "3 Si at 2.40 to 2.41 Å and 1 Ti at 2.58 Å", "replaces_atom": 122}, "partition_energy_eV": {"inside C49-TiSi₂ less inside Si": {"r2SCAN": 0.08, "HSE06": 0.03}}, "barriers_eV": {"r2SCAN": {"clean": {"for electrons": 0.68, "for holes": 0.1}, "doped": {"for electrons": 0.51, "for holes": 0.27}}, "HSE06": {"clean": {"for electrons": 0.89, "for holes": 0.26}, "doped": {"for electrons": 0.66, "for holes": 0.49}}}, "at_a_lower_density_in_r2SCAN": {"dopant_density_in_1e14_per_cm2": 0.65, "segregation_energy_eV": {"from the interior of Si": -1.08, "from the interior of C49-TiSi₂": -1.28}, "electron_barrier_shift_eV": -0.08, "neighbours_at_the_interface": "3 Si at 2.40 to 2.41 Å and 1 Ti at 2.58 Å"}, "sites": [{"relaxed_in": "r2SCAN", "place": "the interior of Si", "sort": "in place of Si", "height_over_the_boundary_A": -13.8, "neighbours": "4 Si at 2.42 to 2.44 Å", "replaces_atom": 89, "counts_as_the_interface": false, "energy_eV": {"r2SCAN": 1.2, "HSE06": 1.25}, "raises_the_upper_ends_levels_against_the_lowers_by_eV": {"r2SCAN": 0.72}}, {"relaxed_in": "r2SCAN", "place": "the sixth atomic layer of Si", "sort": "in place of Si", "height_over_the_boundary_A": -8.3, "neighbours": "4 Si at 2.42 to 2.44 Å", "replaces_atom": 56, "counts_as_the_interface": false, "energy_eV": {"r2SCAN": 1.02}, "raises_the_upper_ends_levels_against_the_lowers_by_eV": {"r2SCAN": 0.69}}, {"relaxed_in": "r2SCAN", "place": "the third atomic layer of Si", "sort": "in place of Si", "height_over_the_boundary_A": -4.4, "neighbours": "4 Si at 2.41 to 2.45 Å", "replaces_atom": 120, "counts_as_the_interface": true, "energy_eV": {"r2SCAN": 0.59, "HSE06": 0.57}, "electron_barrier_shift_eV": {"r2SCAN": -0.5, "HSE06": -0.61}}, {"relaxed_in": "r2SCAN", "place": "the first atomic layer of Si", "sort": "in place of Si", "height_over_the_boundary_A": -1.3, "neighbours": "3 Si at 2.40 to 2.41 Å and 1 Ti at 2.58 Å", "replaces_atom": 122, "counts_as_the_interface": true, "energy_eV": {"r2SCAN": 0.0, "HSE06": 0.0}, "electron_barrier_shift_eV": {"r2SCAN": -0.17, "HSE06": -0.23}}, {"relaxed_in": "r2SCAN", "place": "the first atomic layer of Si", "sort": "in place of Si", "height_over_the_boundary_A": -1.2, "neighbours": "3 Si at 2.40 to 2.44 Å and 1 Ti at 2.69 Å", "replaces_atom": 126, "counts_as_the_interface": true, "energy_eV": {"r2SCAN": 0.1, "HSE06": 0.1}, "electron_barrier_shift_eV": {"r2SCAN": -0.16, "HSE06": -0.21}}, {"relaxed_in": "r2SCAN", "place": "the first atomic layer of C49-TiSi₂", "sort": "in place of Si", "height_over_the_boundary_A": 0.9, "neighbours": "2 Si at 2.46 to 2.58 Å and 4 Ti at 2.64 to 2.72 Å", "replaces_atom": 148, "counts_as_the_interface": true, "energy_eV": {"r2SCAN": 0.44}, "electron_barrier_shift_eV": {"r2SCAN": -0.01}}, {"relaxed_in": "r2SCAN", "place": "the first atomic layer of C49-TiSi₂", "sort": "in place of Si", "height_over_the_boundary_A": 1.1, "neighbours": "3 Si at 2.56 to 2.70 Å and 3 Ti at 2.57 to 2.73 Å", "replaces_atom": 132, "counts_as_the_interface": true, "energy_eV": {"r2SCAN": 0.38}, "electron_barrier_shift_eV": {"r2SCAN": 0.0}}, {"relaxed_in": "r2SCAN", "place": "the interior of C49-TiSi₂", "sort": "in place of Si", "height_over_the_boundary_A": 7.6, "neighbours": "2 Si at 2.47 to 2.50 Å and 6 Ti at 2.57 to 2.76 Å", "replaces_atom": 196, "counts_as_the_interface": false, "energy_eV": {"r2SCAN": 1.33}}, {"relaxed_in": "r2SCAN", "place": "the interior of C49-TiSi₂", "sort": "in place of Si", "height_over_the_boundary_A": 7.8, "neighbours": "4 Si at 2.58 to 2.62 Å and 4 Ti at 2.60 to 2.68 Å", "replaces_atom": 198, "counts_as_the_interface": false, "energy_eV": {"r2SCAN": 1.28, "HSE06": 1.28}}], "change_in_an_electrons_potential_energy": {"about": "In r²SCAN, with the dopant on that lowest site: the median over the other atoms in slices of 4 Å, against the deep atoms of Si.", "height_over_the_boundary_A": [-30, -26, -21, -17, -14, -10, -6, -2, 2, 7, 10, 13, 17], "eV": [0.0, 0.0, 0.0, 0.0, 0.0, -0.01, -0.02, 0.02, 0.16, 0.17, 0.17, 0.17, 0.17]}, "structures": {"about": "Cartesian positions in Å, both relaxed in r²SCAN. The doped one has the lowest site at the interface, and began from PET-MAD's relaxed structure. Atoms count from 1.", "cell": [[-7.6993, 0.0, 0.0], [1.9248, -10.0016, 0.0], [0.0, 0.0, 61.5552]], "boundary_z": 38.29, "held_atoms": [1, 2, 8, 9, 15, 16, 22, 23, 29, 30, 36, 37, 43, 44, 45, 46, 47, 48, 187, 188, 189, 190, 191, 192, 217, 218, 219, 220, 221, 222], "clean": ["Si -0.001 -6.665 7.995", "Si -5.775 -5.553 8.755", "Si -5.774 -5.554 11.109", "Si -3.849 -4.443 11.895", "Si -3.848 -4.443 14.252", "Si -1.923 -3.332 15.037", "Si -1.922 -3.332 17.394", "Si -1.926 -3.331 7.995", "Si -0.001 -2.219 8.755", "Si 0.000 -2.220 11.109", "Si -5.774 -1.109 11.895", "Si -5.773 -1.109 14.251", "Si -1.923 -10.000 15.037", "Si -1.922 -10.000 17.394", "Si -3.851 -6.665 7.995", "Si -1.926 -5.553 8.755", "Si -1.924 -5.554 11.109", "Si 0.000 -4.443 11.895", "Si 0.002 -4.443 14.251", "Si -5.773 -3.332 15.037", "Si -5.772 -3.332 17.393", "Si -5.775 -3.331 7.995", "Si -3.851 -2.219 8.755", "Si -3.849 -2.220 11.109", "Si -1.924 -1.109 11.896", "Si -1.923 -1.109 14.252", "Si 1.927 -10.000 15.038", "Si 1.928 -10.000 17.395", "Si 1.924 -9.998 7.995", "Si -3.851 -8.887 8.755", "Si -3.849 -8.888 11.109", "Si -1.924 -7.777 11.895", "Si -1.923 -7.777 14.251", "Si 0.002 -6.666 15.036", "Si 0.003 -6.666 17.393", "Si -1.926 -9.999 7.995", "Si -0.001 -8.887 8.755", "Si 0.000 -8.888 11.109", "Si -5.774 -7.777 11.895", "Si -5.773 -7.777 14.251", "Si -3.848 -6.666 15.037", "Si -3.846 -6.667 17.394", "H -0.001 -6.665 6.500", "H -1.926 -3.330 6.500", "H -3.851 -6.664 6.500", "H -5.775 -3.331 6.500", "H 1.924 -9.999 6.500", "H -1.926 -9.999 6.500", "Si 0.003 -2.222 18.180", "Si 0.004 -2.222 20.537", "Si -5.770 -1.111 21.324", "Si -5.769 -1.111 23.682", "Si -1.919 -10.001 24.466", "Si -1.918 -10.001 26.824", "Si 0.006 -8.893 27.618", "Si 0.006 -8.895 29.979", "Si -5.766 -7.783 30.764", "Si 0.003 -8.889 18.179", "Si 0.004 -8.889 20.536", "Si -5.770 -7.778 21.322", "Si -5.769 -7.778 23.679", "Si -3.845 -6.667 24.466", "Si -3.845 -6.666 26.824", "Si -1.918 -5.554 27.604", "Si -1.917 -5.554 29.959", "Si 0.003 -4.439 30.752", "Si -3.847 -2.221 18.179", "Si -3.846 -2.222 20.535", "Si -1.921 -1.110 21.320", "Si -1.921 -1.111 23.676", "Si 1.928 -10.001 24.462", "Si 0.002 0.000 26.818", "Si -3.848 -8.892 27.601", "Si -3.850 -8.894 29.955", "Si -1.931 -7.778 30.735", "Si -3.846 -8.889 18.181", "Si -3.845 -8.889 20.538", "Si -1.920 -7.778 21.325", "Si -1.919 -7.777 23.683", "Si 0.008 -6.668 24.471", "Si 0.010 -6.669 26.831", "Si -5.766 -5.555 27.622", "Si -5.763 -5.555 29.986", "Si -3.830 -4.438 30.761", "Si -5.772 -5.556 18.177", "Si -5.770 -5.556 20.534", "Si -3.846 -4.445 21.318", "Si -3.845 -4.446 23.674", "Si -1.920 -3.335 24.456", "Si -1.918 -3.336 26.809", "Si 0.006 -2.226 27.592", "Si 0.007 -2.228 29.944", "Si -5.767 -1.122 30.720", "Si -1.921 -5.556 18.179", "Si -1.920 -5.556 20.536", "Si 0.005 -4.446 21.322", "Si 0.007 -4.447 23.679", "Si -5.767 -3.336 24.465", "Si -5.764 -3.336 26.822", "Si -3.837 -2.224 27.603", "Si -3.831 -2.224 29.959", "Si -1.905 -1.123 30.758", "Si -5.770 -7.788 33.127", "Si -3.854 -6.652 33.906", "Si -3.903 -6.689 36.279", "Si -1.950 -5.575 37.093", "Si 0.007 -4.444 33.115", "Si -5.755 -3.335 33.877", "Si -5.786 -3.346 36.238", "Si -3.890 -2.171 37.053", "Si -1.944 -7.780 33.085", "Si -0.020 -6.675 33.853", "Si -0.060 -6.722 36.193", "Si -5.875 -5.585 37.029", "Si -3.820 -4.435 33.125", "Si -1.897 -3.330 33.957", "Si -1.914 -3.309 36.369", "Si 0.056 -2.227 37.164", "Si -5.761 -1.123 33.068", "Si -3.840 -0.012 33.831", "Si -1.936 -9.962 36.165", "Si 0.005 -8.922 37.032", "Si -1.889 -1.117 33.121", "Si -7.656 -0.017 33.910", "Si -5.737 -10.000 36.276", "Si -3.818 -8.893 37.139", "Ti -4.142 -3.458 39.735", "Ti -1.058 -4.261 39.444", "Si -1.122 -6.907 39.541", "Si -4.159 -0.917 39.177", "Si -7.187 -0.156 39.555", "Si -5.681 -7.701 39.475", "Ti -3.443 -0.877 41.830", "Ti -0.305 -1.618 41.628", "Si -0.267 -4.184 41.858", "Si -1.468 -8.237 41.564", "Si -4.550 -7.464 41.687", "Si -5.000 -4.961 41.648", "Ti -0.816 -8.171 44.042", "Ti -5.354 -8.921 43.821", "Si -7.282 -1.511 44.077", "Si -0.793 -5.581 43.731", "Si -3.837 -4.792 43.884", "Si -4.284 -2.286 43.886", "Ti -3.200 -8.528 39.697", "Ti -0.054 -9.269 39.560", "Si -1.963 -1.842 39.566", "Si -3.261 -5.883 39.238", "Si -6.224 -5.092 39.356", "Si -6.692 -2.617 39.425", "Ti -2.472 -5.838 41.818", "Ti 0.650 -6.588 41.524", "Si 0.732 -9.174 41.886", "Si -2.423 -3.238 41.534", "Si -5.503 -2.484 41.699", "Si -4.032 -9.973 41.696", "Ti -1.771 -3.172 44.031", "Ti -6.324 -3.931 43.807", "Si -6.328 -6.514 44.047", "Si -1.753 -0.569 43.748", "Si -2.860 -9.793 43.906", "Si -3.324 -7.278 43.886", "Ti -0.106 -5.492 46.222", "Ti -4.654 -6.237 45.981", "Si -4.651 -8.826 46.272", "Si -0.095 -2.902 45.944", "Si -3.111 -2.116 46.107", "Si -1.643 -9.608 46.103", "Ti -7.094 -2.808 48.412", "Ti -3.942 -3.558 48.177", "Si -3.953 -6.146 48.459", "Si -7.087 -0.218 48.140", "Si -0.476 -9.437 48.313", "Si -0.933 -6.926 48.299", "Ti -6.388 -0.124 50.606", "Ti -3.233 -0.875 50.372", "Si -3.256 -3.481 50.661", "Si -4.458 -7.541 50.327", "Si 0.238 -6.755 50.512", "Si -0.220 -4.249 50.505", "Ti -3.743 -7.435 52.744", "Ti -0.620 -8.188 52.558", "Si -2.566 -0.768 52.875", "Si -3.807 -4.862 52.582", "Si -6.751 -4.078 52.733", "Si -7.208 -1.564 52.727", "Ti -3.010 -4.772 55.021", "Ti 0.145 -5.531 54.774", "Si 0.137 -8.117 55.055", "Si -3.002 -2.185 54.740", "Si -6.012 -1.404 54.901", "Si -4.552 -8.899 54.894", "Ti -1.063 -0.485 46.234", "Ti -5.611 -1.239 45.992", "Si -5.621 -3.829 46.265", "Si 0.877 -7.897 45.940", "Si -2.152 -7.116 46.106", "Si -2.609 -4.609 46.092", "Ti -6.131 -7.806 48.413", "Ti -2.978 -8.558 48.180", "Si -4.915 -1.146 48.461", "Si -6.128 -5.220 48.137", "Si -1.442 -4.439 48.309", "Si -1.895 -1.930 48.301", "Ti -5.425 -5.124 50.606", "Ti -2.271 -5.876 50.370", "Si -2.294 -8.483 50.660", "Si -5.421 -2.540 50.328", "Si -0.726 -1.754 50.511", "Si 0.745 -9.249 50.508", "Ti -4.705 -2.434 52.746", "Ti -1.583 -3.188 52.560", "Si -1.603 -5.770 52.873", "Si -2.844 -9.862 52.582", "Si -5.788 -9.079 52.732", "Si -6.245 -6.565 52.726", "Ti -2.047 -9.773 55.021", "Ti -0.817 -0.530 54.774", "Si -0.825 -3.116 55.055", "Si -2.040 -7.186 54.740", "Si -5.050 -6.405 54.901", "Si -5.515 -3.898 54.894"], "doped": ["Si -0.001 -6.665 7.964", "Si -5.775 -5.553 8.724", "Si -5.775 -5.555 11.078", "Si -3.850 -4.445 11.864", "Si -3.850 -4.447 14.221", "Si -1.925 -3.336 15.006", "Si -1.925 -3.338 17.363", "Si -1.926 -3.331 7.964", "Si -0.001 -2.219 8.724", "Si -0.001 -2.222 11.078", "Si -5.775 -1.111 11.864", "Si -5.775 -1.113 14.221", "Si -1.925 -10.004 15.006", "Si -1.925 -10.005 17.363", "Si -3.851 -6.665 7.964", "Si -1.926 -5.553 8.723", "Si -1.925 -5.555 11.077", "Si -0.001 -4.445 11.864", "Si -0.001 -4.447 14.220", "Si -5.775 -3.336 15.005", "Si -5.775 -3.338 17.362", "Si -5.775 -3.331 7.964", "Si -3.851 -2.219 8.724", "Si -3.850 -2.222 11.078", "Si -1.925 -1.111 11.865", "Si -1.925 -1.113 14.221", "Si 1.924 -10.004 15.007", "Si 1.925 -10.006 17.364", "Si 1.924 -9.998 7.964", "Si -3.851 -8.887 8.723", "Si -3.850 -8.889 11.077", "Si -1.926 -7.779 11.864", "Si -1.925 -7.781 14.220", "Si -0.001 -6.670 15.005", "Si 0.000 -6.672 17.362", "Si -1.926 -9.999 7.964", "Si -0.001 -8.887 8.724", "Si -0.001 -8.889 11.078", "Si -5.775 -7.779 11.864", "Si -5.775 -7.781 14.220", "Si -3.850 -6.670 15.006", "Si -3.849 -6.672 17.363", "H -0.001 -6.665 6.469", "H -1.926 -3.330 6.469", "H -3.851 -6.664 6.469", "H -5.775 -3.331 6.469", "H 1.924 -9.999 6.469", "H -1.926 -9.999 6.469", "Si 0.000 -2.228 18.149", "Si 0.001 -2.230 20.506", "Si -5.774 -1.119 21.293", "Si -5.774 -1.121 23.651", "Si -1.923 -10.011 24.435", "Si -1.923 -10.013 26.792", "Si 0.001 -8.905 27.587", "Si 0.000 -8.908 29.949", "Si -5.771 -7.796 30.730", "Si 0.000 -8.895 18.148", "Si 0.000 -8.896 20.505", "Si -5.775 -7.786 21.291", "Si -5.774 -7.788 23.648", "Si -3.850 -6.677 24.435", "Si -3.850 -6.678 26.793", "Si -1.924 -5.566 27.573", "Si -1.924 -5.567 29.929", "Si -0.004 -4.457 30.725", "Si -3.850 -2.227 18.148", "Si -3.850 -2.229 20.505", "Si -1.925 -1.118 21.289", "Si -1.925 -1.120 23.645", "Si 1.923 -10.012 24.431", "Si -0.003 -0.013 26.787", "Si -3.853 -8.904 27.569", "Si -3.856 -8.909 29.923", "Si -1.937 -7.791 30.703", "Si -3.849 -8.895 18.150", "Si -3.849 -8.897 20.508", "Si -1.924 -7.786 21.294", "Si -1.923 -7.787 23.652", "Si 0.002 -6.678 24.440", "Si 0.004 -6.680 26.800", "Si -5.771 -5.567 27.591", "Si -5.768 -5.567 29.955", "Si -3.838 -4.451 30.733", "Si -5.775 -5.561 18.147", "Si -5.774 -5.564 20.503", "Si -3.850 -4.453 21.288", "Si -3.849 -4.456 23.644", "Si -1.925 -3.345 24.425", "Si -1.924 -3.348 26.779", "Si 0.000 -2.240 27.562", "Si 0.001 -2.245 29.914", "Si -5.775 -1.137 30.690", "Si -1.925 -5.561 18.148", "Si -1.924 -5.563 20.505", "Si 0.001 -4.454 21.291", "Si 0.002 -4.456 23.649", "Si -5.772 -3.346 24.434", "Si -5.769 -3.348 26.791", "Si -3.843 -2.236 27.573", "Si -3.838 -2.238 29.929", "Si -1.910 -1.137 30.726", "Si -5.767 -7.797 33.092", "Si -3.859 -6.658 33.886", "Si -3.890 -6.685 36.257", "Si -1.948 -5.590 37.119", "Si -0.001 -4.459 33.089", "Si -5.766 -3.355 33.862", "Si -5.799 -3.368 36.223", "Si -3.888 -2.212 37.055", "Si -1.955 -7.790 33.053", "Si -0.023 -6.698 33.818", "Si -0.061 -6.704 36.159", "Si -5.868 -5.612 37.042", "Si -3.828 -4.446 33.096", "Si -1.905 -3.349 33.937", "Si -1.909 -3.333 36.344", "Si 0.044 -2.250 37.168", "Si -5.771 -1.147 33.038", "Si -3.846 -0.028 33.778", "Si -2.007 -10.029 36.103", "As -0.014 -8.972 36.953", "Si -1.893 -1.141 33.088", "Si -7.663 -0.027 33.869", "Si -5.686 -10.044 36.232", "Si -3.808 -8.875 37.147", "Ti -4.142 -3.453 39.738", "Ti -1.059 -4.255 39.459", "Si -1.138 -6.889 39.549", "Si -4.162 -0.915 39.180", "Si -7.191 -0.144 39.547", "Si -5.674 -7.680 39.491", "Ti -3.435 -0.862 41.833", "Ti -0.306 -1.612 41.620", "Si -0.264 -4.177 41.862", "Si -1.457 -8.242 41.552", "Si -4.548 -7.460 41.694", "Si -4.999 -4.953 41.658", "Ti -0.815 -8.167 44.040", "Ti -5.353 -8.917 43.816", "Si -7.281 -1.506 44.075", "Si -0.791 -5.576 43.731", "Si -3.835 -4.787 43.887", "Si -4.281 -2.279 43.890", "Ti -3.205 -8.523 39.701", "Ti -0.053 -9.262 39.520", "Si -1.972 -1.841 39.566", "Si -3.291 -5.878 39.253", "Si -6.228 -5.086 39.357", "Si -6.690 -2.611 39.432", "Ti -2.469 -5.836 41.815", "Ti 0.654 -6.579 41.526", "Si 0.740 -9.169 41.874", "Si -2.423 -3.232 41.540", "Si -5.499 -2.475 41.702", "Si -4.031 -9.965 41.693", "Ti -1.771 -3.166 44.032", "Ti -6.321 -3.924 43.808", "Si -6.327 -6.509 44.047", "Si -1.750 -0.562 43.746", "Si -2.859 -9.789 43.904", "Si -3.318 -7.275 43.887", "Ti -0.105 -5.488 46.223", "Ti -4.651 -6.234 45.980", "Si -4.650 -8.823 46.270", "Si -0.092 -2.897 45.944", "Si -3.110 -2.112 46.107", "Si -1.641 -9.604 46.101", "Ti -7.092 -2.806 48.413", "Ti -3.941 -3.555 48.177", "Si -3.951 -6.144 48.458", "Si -7.085 -0.215 48.139", "Si -0.475 -9.435 48.312", "Si -0.931 -6.923 48.299", "Ti -6.386 -0.122 50.606", "Ti -3.232 -0.873 50.371", "Si -3.255 -3.480 50.661", "Si -4.457 -7.539 50.326", "Si 0.239 -6.754 50.512", "Si -0.218 -4.247 50.505", "Ti -3.743 -7.433 52.744", "Ti -0.620 -8.187 52.557", "Si -2.565 -0.767 52.875", "Si -3.806 -4.861 52.582", "Si -6.750 -4.078 52.733", "Si -7.207 -1.562 52.727", "Ti -3.010 -4.772 55.021", "Ti 0.145 -5.531 54.774", "Si 0.137 -8.117 55.055", "Si -3.002 -2.185 54.740", "Si -6.012 -1.404 54.901", "Si -4.552 -8.899 54.894", "Ti -1.062 -0.482 46.233", "Ti -5.610 -1.234 45.991", "Si -5.619 -3.825 46.266", "Si 0.879 -7.894 45.939", "Si -2.148 -7.113 46.105", "Si -2.607 -4.605 46.093", "Ti -6.129 -7.803 48.412", "Ti -2.976 -8.556 48.179", "Si -4.914 -1.144 48.461", "Si -6.125 -5.217 48.137", "Si -1.440 -4.436 48.309", "Si -1.894 -1.927 48.301", "Ti -5.424 -5.123 50.606", "Ti -2.269 -5.875 50.369", "Si -2.293 -8.481 50.660", "Si -5.419 -2.538 50.328", "Si -0.724 -1.752 50.510", "Si 0.746 -9.247 50.507", "Ti -4.705 -2.433 52.746", "Ti -1.583 -3.187 52.559", "Si -1.603 -5.769 52.874", "Si -2.844 -9.862 52.582", "Si -5.787 -9.078 52.732", "Si -6.244 -6.564 52.726", "Ti -2.047 -9.773 55.021", "Ti -0.817 -0.530 54.774", "Si -0.825 -3.116 55.055", "Si -2.040 -7.186 54.740", "Si -5.050 -6.405 54.901", "Si -5.515 -3.898 54.894"]}, "notes_on_the_results": {"warnings": ["In r²SCAN a site about halfway to the interior of Si differs from the like site there by −0.18 eV, so that reference depends on its depth or its neighbours."]}, "run_times": ["r²SCAN relaxation in our DFT code, 26 runs (222 atoms): 264 to 556 s each on 16 vCPUs (AMD EPYC).", "search of the dopant's sites with the learned potential PET-MAD (222 atoms): 1,112 s on 16 vCPUs (AMD EPYC).", "r²SCAN single point in our DFT code, 26 runs (222 atoms): 120 to 1,088 s each on 16 vCPUs (AMD EPYC, Intel Xeon).", "HSE06 single point in our DFT code, 12 runs (222 atoms): 232 to 527 s each on 32 vCPUs (AMD EPYC).", "r²SCAN relaxation in our DFT code, 4 runs (444 atoms): 441 to 785 s each on 32 vCPUs (AMD EPYC).", "r²SCAN single point in our DFT code, 4 runs (444 atoms): 325 to 975 s each on 32 vCPUs (AMD EPYC).", "r²SCAN band edges of a bulk crystal in our DFT code, 2 runs (2 atoms): 5 s each on 16 vCPUs (AMD EPYC).", "HSE06 single point in our DFT code (222 atoms): 676 s on 60 vCPUs (Intel Xeon).", "HSE06 band edges of a bulk crystal in our DFT code (2 atoms): 7 s on 16 vCPUs (AMD EPYC)."]}